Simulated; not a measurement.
{"formula": "Ba4Sb2O", "space_group": "I4/mmm", "property": "Raman spectrum", "method": {"name": "harmonic modes at Γ, from force constants by displacements in r²SCAN+rVV10, and Born charges and Raman tensors by perturbation theory in r²SCAN, with Placzek's formula for a powder's areas at 532 nm and 300 K, off resonance", "program": "The DFT code, with our own scripts for the modes, their symmetries and their areas", "known_error": "In our tests on 40 insulators, half of 110 measured Raman lines were met within 1.4%, and nine in ten within 7%; none of those crystals had an imaginary mode at Γ."}, "notes": ["Strongest means of largest area. Widths aren't calculated, and a narrow line may stand taller.", "The values leave out spin–orbit coupling.", "The remaining notes are on the crystal's structure and ground state.", "Without spin–orbit coupling, a narrow gap in r²SCAN+rVV10 of a compound of Sb, Te, Hg or Tl can be too wide as well as too narrow.", "With spin–orbit coupling a gap in r²SCAN+rVV10 is usually too narrow, so it needn't be nearer the real one than the gap without."], "caution": "Some of these results are doubtful; see the notes after them.", "structure": {"cell": {"a": 5.247, "c": 18.236}, "sites": [["Ba", "4c", 0, 0.5, 0], ["Ba", "4e", 0, 0, 0.1704], ["Sb", "4e", 0, 0, 0.3623], ["O", "2a", 0, 0, 0]], "relaxed_in": "r²SCAN+rVV10", "starting_structure": "a calculated one from the Materials Project"}, "values": {"lines_allowed_by_symmetry": 4, "strongest_line_cm-1": null, "strongest_line_percent_of_area": null, "strongest_line_efficiency_1e-9_per_cm_per_sr": null, "total_efficiency_1e-9_per_cm_per_sr": null, "lines": [{"frequency_cm-1": 57, "symmetry": "Eg", "area_percent_of_strongest": null, "kinetic_energy_and_motion": "Ba 68%, Sb 32%"}, {"frequency_cm-1": 81, "symmetry": "Eg", "area_percent_of_strongest": null, "kinetic_energy_and_motion": "Sb 68%, Ba 32%"}, {"frequency_cm-1": 86, "symmetry": "A1g", "area_percent_of_strongest": null, "kinetic_energy_and_motion": "Ba 98%"}, {"frequency_cm-1": 112, "symmetry": "A1g", "area_percent_of_strongest": null, "kinetic_energy_and_motion": "Sb 98%"}], "optical_modes_by_where_symmetry_allows_them": {"Raman": "2A1g + 2Eg", "infrared": "3A2u + 4Eu", "neither Raman nor infrared": "B2u"}, "mean_electronic_permittivity": 8.0}, "ground_state": {"method": "r²SCAN+rVV10", "program": "dft", "energy_above_hull_meV_per_atom": 0, "magnetic_order": "none"}, "notes_on_the_results": {"notes": ["By the unsettled areas, the line of largest area, at 86 cm⁻¹ and of symmetry A1g, has an efficiency of 1309 × 10⁻⁹ per cm and steradian, and 47% of the area of all the lines. Together, they have 2762 × 10⁻⁹ per cm and steradian.", "The line at 81 cm⁻¹ is 80% as strong as the strongest, so the calculation's error could make them change places.", "No strongest line or area counts as a value, since the structure is unstable as calculated.", "In the vibration at 86 cm⁻¹, with the largest move of an atom taken as 0.1 Å, the first-order changes of length include 0.00 to +0.10 Å for Ba–O (2.62 to 3.11 Å long, and changing most at 3.11) and −0.08 to +0.02 Å for Ba–Sb (3.50 to 3.76 Å long, and changing most at 3.50).", "For the three strongest lines by the unsettled areas, the sites with at least 15% of the kinetic energy are: Ba2 (98%) in the A1g line at 86 cm⁻¹; Sb (68%) and Ba2 (32%) in the Eg line at 81 cm⁻¹; Ba2 (68%) and Sb (32%) in the Eg line at 57 cm⁻¹. An element's sites are numbered in the structure's order.", "With a least direct gap of only 0.91 eV in r²SCAN+rVV10, the Raman strengths are rough, and in our test a gap of 1.2 eV gave ZnO the wrong strongest line. They grow fast as a gap narrows, so any error in the gap shows in them, and a laser of 2.33 eV that is near the real gap, or above it, gives other strengths, by resonance.", "An imaginary frequency means that in r²SCAN+rVV10 the crystal would distort along that vibration. Moving the atoms along the vibration at 81i cm⁻¹ would lower the space group to I4mm.", "An imaginary mode, A2u at 81i cm⁻¹, isn't Raman-active, and so isn't among the lines.", "Its harmonic spectrum, by frozen waves, has a mode of 81i cm⁻¹ at Γ, so the crystal may distort at 0 K, and all of this is for the undistorted structure."]}, "run_times": {"this_property": ["r²SCAN+rVV10 finite-difference Γ-point phonons with their ground state (7 atoms, 100 k-points): 30 s on 16 vCPUs (AMD EPYC).", "r²SCAN DFPT permittivity and Born charges with their ground state (7 atoms, 100 k-points, 600-point k-mesh for the density and further k-points of its own for the field's response): 31 s on 16 vCPUs (AMD EPYC).", "r²SCAN DFPT Raman tensors and χ⁽²⁾ with their ground state (7 atoms, 5×5×5 k-mesh, 10×10×10 k-mesh for the density and further k-points of its own for the field's response): 2.8 min on 16 vCPUs (AMD EPYC).", "Together these used 61 vCPU-minutes."]}}